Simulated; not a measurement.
{"property": "binding energies and charge levels of a defect pair", "host": "β-Ga₂O₃", "formula": "Ga2O3", "space_group": "C2/m", "defect": "Zr on a site of Ga next to Zr on a site of Ga", "symbol": "Zr_Ga–Zr_Ga", "method": "The defects' values and the gaps are calculated by DFT, and not measured. The main ones are the hybrid HSE06's, with PBE0's and r²SCAN's beside them where those were obtained. The program is the DFT code, a plane-wave PAW code, at 420 eV, with one mean-value k-point in each supercell. In every functional the cell is held at r²SCAN's lattice, and the host's sites and the distances between them are r²SCAN's. At each charge r²SCAN relaxed many starts in the small cell (sites, bonds made or broken, spins and random moves), and the best of those in the main cell. HSE06 then relaxed the best few at the charges that might be stable, with further starts where a carrier might settle on one atom. PBE0, whose gap is wider, relaxed HSE06's lowest states again. Charged cells have Kumagai and Oba's correction (Phys. Rev. B 89, 195205), by our own code, with the static permittivity. Band edges are the perfect crystal's in the same functional, a hybrid's from a coarse mesh plus r²SCAN's change to a fine one, and they aren't shifted to the measured gap. As a check of the size, r²SCAN's lowest structures were relaxed again in the large cell. There is no spin–orbit coupling, dispersion term or vibrational energy. Each run's spin is collinear and fixed. Open shells with no net spin were tried only on dangling bonds in a covalent crystal, or where some moments had turned over by themselves. Holes on separate anions were mostly tried only with parallel spins, so their net spin is undecided.", "known_error": "Against 60 measured levels of pairs, most of them in Si and none a deep one in an oxide, this method's HSE06 missed by 0.09 eV on average and by at most 0.42, so close levels or spins may be in the wrong order, and 14 of the 60 came out metastable or at or beyond a band's edge. Against 18 measured binding energies HSE06 missed by 0.21 eV on average and by at most 0.74, nearly always binding too strongly. Other functionals' values weren't checked against measurements. Levels in wide-gap oxides and nitrides are probably less sure, since they move with the share of exact exchange. The large cell moved about 95% of r²SCAN's levels and bindings by 0.09 eV or less, though it tends to move a layered host's further. Searching 61 defects again, with three times the random moves, found a lower state in HSE06 for 5 of them, by 0.2 to 0.5 eV, and at 7 of 183 stable charges.", "definitions": "The two parts are nearest neighbours of their kinds of site, and an interstitial lies beside its partner or on an atom beside it. A binding energy is the separate parts' energy less the pair's, so it's positive where they attract. At a fixed charge the parts share it in the cheapest way that their counted states allow, which may leave a hole (h⁺) or an electron (e⁻) to the crystal. At a given Fermi level each has its own stable charge, and electrons come and go at that level. A neutral defect is the lowest of its neutral state and its charged ones with their carriers given to the crystal, at the band's edge or self-trapped. Each charge has the lowest sites, shape and spin that were found for it, so a level may join states on unlike sites. Levels are thermodynamic. Stable charges, structures and unlabelled values are HSE06's. A level at or just beyond an edge is of a localised state, and may lie inside the real gap, above all where HSE06's is too narrow. Another functional's values are for the same charges, from its own valence band, and may lie outside its own gap. They're left out where no such state was obtained in it, or its lowest isn't counted. A state isn't counted if a carrier has over 30% of its weight spread on the far half of the atoms, so shallow, hydrogen-like levels are missing, and such a donor or acceptor shows as charged across the gap. Nor is one in which the host breaks down at an extreme charge, by joining its anions with more holes than the parts bring or by further atoms leaving their sites, though most that have a milder charge's shape do count, as do most pairs with v_O at +2. Such states weren't searched in full. A state's energy is its cell's less the perfect cell's, with its electrons exchanged at the valence band's top and no reservoir for its atoms. Its nearest atoms are in Å from its middle. An atom's moment is the spin in its share of the cell, which can be a neighbour's dangling bond's. A small v is a vacancy.", "band_gap_eV": {"HSE06": 4.18, "PBE0": 4.9, "r2SCAN": 3.03}, "binding_energies": {"at_fixed_charge": [{"reaction": "Zr_Ga(+1) + Zr_Ga(+1) → Zr_Ga–Zr_Ga(+2)", "binding_eV": {"HSE06": -0.26, "PBE0": -0.26, "r2SCAN": -0.24, "r2SCAN_in_the_large_cell": -0.21}}], "by_fermi_level_in_HSE06": [{"fermi_level": "the host's own trapped hole's", "reaction": "Zr_Ga(+1) + Zr_Ga(+1) → Zr_Ga–Zr_Ga(+2)", "binding_eV": {"HSE06": -0.26}}, {"fermi_level": "mid-gap", "reaction": "Zr_Ga(+1) + Zr_Ga(+1) → Zr_Ga–Zr_Ga(+2)", "binding_eV": {"HSE06": -0.26}}, {"fermi_level": "the conduction band's bottom", "reaction": "Zr_Ga(+1) + Zr_Ga(+1) → Zr_Ga–Zr_Ga(+2)", "binding_eV": {"HSE06": -0.26}}], "between_neutral_defects_in_HSE06": {"binding_eV": {"HSE06": -0.26}, "with_their_carriers_in_the_crystal": ["Zr_Ga–Zr_Ga(+2)", "Zr_Ga(+1)"]}}, "stable_charges_in_HSE06": [2], "charge_transition_levels": [], "parts_alone": {"Zr_Ga": {"stable_charges_in_HSE06": [1], "charge_transition_levels": []}}, "states": [{"method": "HSE06", "charge": 2, "stable_for_fermi_levels_eV": [0.0, 4.18], "net_spin_μB": 0, "structure": "One Zr lies on a 6-fold site of Ga, with 6 O at 2.00 to 2.19 Å. One Zr lies on a 6-fold site of Ga, with 6 O at 2.00 to 2.19 Å. Those two atoms are 3.33 Å apart.", "energy_eV": {"HSE06": -818.826}, "of_which_Kumagai_Oba_correction_eV": 0.977, "nearest_atoms": ["Zr -0.91 0.78 -1.16", "Zr 0.91 -0.78 1.16", "O -0.53 2.39 -2.28", "O 0.53 -2.39 2.28", "O 2.91 -0.77 1.41", "O -2.91 0.77 -1.41", "O -0.53 -0.87 -2.26", "O 0.53 0.87 2.26", "O -1.09 -0.76 0.39", "O 1.09 0.76 -0.39", "O 1.01 -2.30 -0.39", "O -1.02 2.30 0.40"], "next_state_found": {"method": "HSE06", "higher_by_eV": {"HSE06": 0.13}, "net_spin_μB": 0, "structure": "One Zr lies on a 6-fold site of Ga, with 6 O at 1.99 to 2.20 Å. One Zr lies on a 6-fold site of Ga, with 6 O at 1.99 to 2.19 Å. Those two atoms are 3.23 Å apart."}}], "search": {"charges_tried": [0, 1, 2], "r2SCAN_relaxations_in_the_small_cell": 215, "r2SCAN_relaxations_in_the_main_cell": 14, "HSE06_relaxations": 2}, "host_crystal": {"lattice": "relaxed in r²SCAN", "primitive_cell_Å": ["0.0000 3.0389 0.0000", "-1.3883 0.0000 5.6397", "6.1273 -1.5195 0.0024"], "atoms_Å": ["Ga 0.7000 0.0000 1.6630", "Ga 4.0390 1.5195 3.9792", "Ga 3.9246 0.0000 1.0480", "Ga 0.8144 1.5195 4.5941", "O 1.1667 0.0000 3.4363", "O 3.5723 1.5195 2.2059", "O 2.0360 0.0000 0.3591", "O 2.7030 1.5195 5.2830", "O 5.0319 0.0000 4.2674", "O -0.2929 1.5195 1.3748"], "static_permittivity_in_r2SCAN_xx_yy_zz": [10.2, 10.4, 12.2], "supercells": {"small": {"atoms": 80, "nearest_image_Å": 9.5}, "main": {"atoms": 170, "nearest_image_Å": 12.6, "matrix": [[-2, -2, -1], [-4, 1, 0], [1, -1, -2]], "k_point": [0.23, -0.188, -0.083]}, "large": {"atoms": 340, "nearest_image_Å": 16.3}}}, "notes_on_the_results": {"notes_with_values_in_HSE06_unless_they_name_another_method": ["In HSE06 the host traps a hole by itself, 0.24 eV from the band's edge, so a further one that a defect holds no more than 0.05 eV deeper isn't counted."]}, "run_times": ["search of many r²SCAN relaxations, four at a time, in the small cell, 5 runs (80 atoms): 870 to 1,420 s each on 16 vCPUs (AMD EPYC).", "r²SCAN relaxation, in the main cell, 15 runs: 52 to 205 s each on 8 vCPUs (AMD EPYC, Intel Xeon).", "HSE06 band edges, in the primitive cell (10 atoms): 16 s on 32 vCPUs (AMD EPYC).", "r²SCAN band edges, in the primitive cell, 2 runs (10 atoms): 4 to 44 s each on 32 vCPUs (AMD EPYC).", "HSE06 relaxation, in the main cell, 3 runs: 6 to 7 s each on one H100.", "r²SCAN relaxation, in the large cell: 58 s on 32 vCPUs (AMD EPYC).", "r²SCAN relaxation, in the large cell: 6 s on one H100.", "PBE0 relaxation, in the main cell, 2 runs: 6 to 7 s each on one H100.", "PBE0 band edges, in the primitive cell (10 atoms): 13 s on 32 vCPUs (AMD EPYC)."]}